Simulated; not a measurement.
{"formula": "Mn3NiIr4", "space_group": "Pmmm", "property": "magnetic ground state among collinear orders", "method": {"name": "r²SCAN", "program": "dft", "known_error": "On metals of V to Ni other than oxides and halides in our tests, it told rightly whether a magnet has a net moment or is an antiferromagnet in 82 of 96, made strong magnets' net moments 14% too large on average, and gave moments to 13 of 22 that have no magnetic order. Its competing phases and elements may have used any of our builds. Put on one zero, their energies agreed within 0.13 meV per atom in nine of ten, but about one magnetic run in fifty ended in another state."}, "notes": ["The moments are spins alone, and a site's is that within a sphere whose radius is about 0.4 of its atom's shortest bond.", "A label such as Mn1 counts that element's sites, in the structure's order.", "The values with spin–orbit coupling rest on a further run, with no atom moved and the spins started along c. All the others leave it out.", "The polarisation is averaged over about 0.1 eV.", "Moments that are too large can reverse the polarisation's sign, as they do in iron.", "In our tests r²SCAN made most magnetic metals' net moments too large, a few by over half. A weak moment can be several times too large, and even a large one may not be real.", "r²SCAN's large moments on Mn made several metals' volumes over 5% too large in our tests."], "caution": "Some of these results are doubtful; see the notes after them.", "structure": {"cell": {"a": 3.603, "b": 3.833, "c": 7.683}, "sites": [["Mn", "1a", 0, 0, 0], ["Mn", "2r", 0, 0.5, 0.2548], ["Ni", "1c", 0, 0, 0.5], ["Ir", "1f", 0.5, 0.5, 0], ["Ir", "1h", 0.5, 0.5, 0.5], ["Ir", "2s", 0.5, 0, 0.2521]], "relaxed_in": "r²SCAN", "starting_structure": "a calculated one from the Alexandria database"}, "values": {"magnetic_order": "ferrimagnetic", "kind_of_order_is_decided_in_this_method": true, "net_moment_μB_per_formula_unit": 3.67, "magnetisation_T": 0.4, "site_moments_μB": {"Mn1": -3.41, "Mn2": 3.34, "Ni": 0.55, "Ir1": -0.07}, "spin_polarisation_at_fermi_level_percent": 26, "with_spin_orbit": {"sizes_of_spin_moments_μB": {"Mn": 3.36, "Ni": 0.54}, "net_spin_moment_μB_per_formula_unit": 3.7}, "without_it_on_the_same_k_points": {"sizes_of_spin_moments_μB": {"Mn": 3.37, "Ni": 0.58}, "net_spin_moment_μB_per_formula_unit": 3.76}, "list_of_orders": [{"order": "the ground state's order (spins opposed in all of the Mn1–Mn2 pairs at 2.81 Å, none of the Mn1–Mn1 pairs at 3.52 Å and none of the Mn2–Mn2 pairs at 3.78 Å)", "energy_meV_per_magnetic_atom": -145}, {"order": "spins opposed in all of the Mn1–Mn2 pairs at 2.81 Å, none of the Mn1–Mn1 pairs at 3.52 Å and all of the Mn2–Mn2 pairs at 3.78 Å", "energy_meV_per_magnetic_atom": -125}, {"order": "spins opposed in half of the Mn1–Mn2 pairs at 2.81 Å, none of the Mn1–Mn1 pairs at 3.52 Å and all of the Mn2–Mn2 pairs at 3.78 Å", "energy_meV_per_magnetic_atom": -85}, {"order": "parallel spins on Mn1 and Mn2 with Ni opposed", "energy_meV_per_magnetic_atom": 0}]}, "ground_state": {"method": "r²SCAN", "program": "dft", "energy_above_hull_meV_per_atom": 15}, "notes_on_the_results": {"notes": ["By their coarse meshes of k-points, the list's energies can be several meV off.", "Spins are parallel out to 2.69 Å, and opposed in all of the Mn1–Mn2 pairs at 2.74 Å and in none of the Mn1–Mn1 pairs at 3.60 Å.", "This is the lowest state found from 18 collinear starts. The list's distances and energies, per Mn or Ni atom, are from rougher runs with fewer k-points, on the structure relaxed from parallel spins. With the two compared states relaxed and with the full k-points, this state lies 166 meV per Mn or Ni atom below the state whose large Mn spins are parallel. The list leaves out further states, from −41 up."]}}